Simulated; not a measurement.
{"formula": "PdTaF6", "space_group": "I4/mmm", "property": "phonon spectrum", "method": {"name": "harmonic phonons by finite displacements in r²SCAN", "program": "Our DFT code for the forces and phonopy 4.13 for the interpolation, with our own scripts for the force constants and sums", "known_error": "In our tests of r²SCAN, 11 of 136 crystals with a measured structure had an imaginary mode, and in 7 crystals whose lowest mode was at 20i to 73i cm⁻¹, VASP's lay within 9 cm⁻¹ of it."}, "notes": ["The force constants are from frozen waves at 4 distinct wavevectors, on a superlattice that is at least 12 Å across.", "The LO–TO splitting is from Born charges and ε∞ found by perturbation theory in our DFT code with PBEsol+U, on the crystal as relaxed in PBEsol+U, with a U of 3.5 eV on Pd, so the longitudinal modes and the highest frequency are less sure than the rest.", "The zone's boundary is listed only where a wave doubles the cell.", "The dispersion's lines are in the reciprocal axes of the conventional cell, and run from Γ up to the wave that doubles the primitive cell. A point with * is interpolated, which is least sure for the lowest branches, and can make a real mode imaginary. At ζ = 0 the longitudinal modes have their shift for that direction.", "A negative frequency is an imaginary one.", "Wavevectors q are in the reciprocal axes of the conventional cell.", "The values leave out spin–orbit coupling.", "The remaining notes are on the crystal's structure and ground state.", "r²SCAN can choose the wrong magnetic order, or give one to a crystal that really has none."], "caution": "Some of these results are doubtful; see the notes after them.", "structure": {"cell": {"a": 6.246, "c": 8.263}, "sites": [["Pd", "2a", 0, 0, 0], ["Ta", "2b", 0, 0, 0.5], ["F", "4e", 0, 0, 0.2676], ["F", "8h", 0.2848, 0.2848, 0]], "relaxed_in": "r²SCAN", "starting_structure": "a calculated one from the Alexandria database"}, "values": {"has_imaginary_modes": true, "most_imaginary_frequency_cm-1": -39, "most_imaginary_at": "q = (1/2, 0, 1/2)", "highest_frequency_cm-1": 696, "optical_frequencies_at_gamma_cm-1": [-31, -31, -27, 88, 88, 95, 135, 135, 142, 212, 214, 214, 257, 257, 263, 554, 556, 574, 574, 577, 695], "frequencies_at_zone_boundary_cm-1": {"q = (1/2, 0, 1/2)": [-39, -25, 41, 45, 48, 81, 87, 92, 98, 123, 123, 140, 203, 211, 227, 258, 260, 265, 524, 551, 587, 588, 654, 692], "q = (1/2, 1/2, 0)": [-34, -30, -8, 15, 34, 40, 86, 95, 101, 134, 137, 142, 216, 220, 235, 250, 259, 261, 558, 571, 577, 588, 625, 685], "q = (0, 0, 1)": [-27, 25, 34, 34, 39, 39, 82, 82, 100, 132, 132, 144, 222, 222, 237, 250, 250, 265, 553, 562, 579, 579, 628, 688]}, "dispersion_cm-1": {"(ζ, 0, 0)": {"ζ = 0": [-31, -31, -27, 0, 0, 0, 88, 95, 104, 135, 135, 142, 212, 214, 228, 257, 257, 263, 554, 556, 574, 577, 655, 695], "ζ = 1/4*": [-30, -27, -26, -12, -10, 35, 84, 96, 99, 134, 135, 142, 214, 215, 228, 256, 257, 263, 539, 556, 577, 585, 654, 696], "ζ = 5/12*": [-33, -19, -19, -10, -7, 53, 80, 91, 98, 134, 135, 142, 214, 219, 228, 255, 257, 264, 529, 557, 578, 591, 651, 695], "ζ = 1/2*": [-32, -20, -10, -5, 18, 58, 79, 86, 98, 133, 135, 142, 215, 221, 227, 254, 256, 264, 527, 558, 579, 593, 648, 695], "ζ = 3/4*": [-26, -7, 27, 30, 35, 52, 79, 82, 100, 133, 134, 143, 219, 224, 230, 251, 253, 265, 537, 561, 579, 589, 635, 690], "ζ = 1": [-27, 25, 34, 34, 39, 39, 82, 82, 100, 132, 132, 144, 222, 222, 237, 250, 250, 265, 553, 562, 579, 579, 628, 688]}, "(ζ, ζ, 0)": {"ζ = 0": [-31, -31, -27, 0, 0, 0, 88, 95, 104, 135, 135, 142, 212, 214, 228, 257, 257, 263, 554, 556, 574, 577, 655, 695], "ζ = 1/8*": [-31, -28, -27, -9, -8, 25, 88, 95, 99, 134, 135, 142, 214, 214, 229, 256, 258, 263, 555, 556, 574, 577, 652, 695], "ζ = 1/4*": [-31, -28, -16, -13, 7, 46, 86, 90, 97, 134, 136, 142, 215, 217, 231, 254, 258, 262, 557, 559, 575, 579, 643, 694], "ζ = 3/8*": [-32, -30, -12, 5, 29, 48, 83, 93, 99, 134, 137, 142, 216, 219, 234, 251, 259, 261, 557, 567, 577, 584, 631, 688], "ζ = 1/2": [-34, -30, -8, 15, 34, 40, 86, 95, 101, 134, 137, 142, 216, 220, 235, 250, 259, 261, 558, 571, 577, 588, 625, 685]}, "(0, 0, ζ)": {"ζ = 0": [-31, -31, -27, 0, 0, 0, 88, 88, 95, 135, 135, 164, 214, 214, 223, 257, 257, 263, 554, 574, 574, 577, 654, 695], "ζ = 1/4*": [-27, -13, -13, 12, 12, 54, 89, 89, 96, 130, 130, 158, 213, 213, 220, 258, 258, 263, 552, 573, 573, 574, 654, 693], "ζ = 1/2*": [-27, -4, -4, 44, 44, 85, 91, 91, 98, 123, 123, 142, 213, 213, 221, 258, 258, 264, 549, 568, 573, 573, 649, 689], "ζ = 3/4*": [-27, 18, 18, 50, 50, 62, 85, 85, 99, 128, 128, 141, 218, 218, 231, 254, 254, 265, 551, 564, 577, 577, 636, 688], "ζ = 1": [-27, 25, 34, 34, 39, 39, 82, 82, 100, 132, 132, 144, 222, 222, 237, 250, 250, 265, 553, 562, 579, 579, 628, 688]}}, "density_of_states": {"bin_width_cm-1": 40, "percent_of_modes": [8, 7, 13, 12, 0, 12, 12, 0, 0, 0, 0, 0, 0, 7, 9, 1, 3, 4], "percent_imaginary": 9.1}, "mean_frequency_cm-1": null, "zero_point_energy_meV_per_atom": null, "vibrational_entropy_J_per_K_mol_atoms": null, "isochoric_heat_capacity_J_per_K_mol_atoms": null}, "ground_state": {"method": "r²SCAN", "program": "our DFT code", "energy_above_hull_meV_per_atom": 103, "magnetic_order": "ferromagnetic", "kind_of_order_is_decided_in_this_method": false}, "notes_on_the_results": {"notes": ["There are imaginary modes at 4 of the 4 wavevectors that were calculated. The lowest calculated mode is 39i cm⁻¹ at q = (1/2, 0, 1/2). It has 55% of its kinetic energy on Ta and 45% on F, and moves the atoms mostly perpendicular to c. F moves furthest. So the crystal would distort at 0 K, unless zero-point motion prevents it. Heat can make such a structure stable, which harmonic phonons can't show.", "The optical frequencies at Γ are without the shift of the longitudinal modes, which takes none above the highest.", "The sums over the modes don't count as values, since they need every mode to be real. With every imaginary mode, which is 9.1% of all, taken as a real one of the same size, the sums over the zone give a mean frequency of 246 cm⁻¹, a zero-point energy of 45.8 meV per atom, and at 298 K an entropy of 35.9 and a heat capacity of 21.1 J/(K·mol of atoms). The lowest gap in the spectrum runs from 104 to 123 cm⁻¹.", "The forces are those of its calculated ferromagnetic order at 0 K.", "The remaining notes are on the crystal's structure and ground state.", "The crystal's relaxation began in space group Fm-3m with 8 atoms in the primitive cell, and didn't keep that symmetry.", "The magnetic order is undecided, since the lowest states are too close to rank with confidence.", "The gap depends on the order: in r²SCAN and on the same k-points, another state, with opposed spins and no net moment, has a gap that is 0.06 eV wider.", "Without a U, the gap in r²SCAN of a compound with moments on an open d shell can be several times too narrow."]}, "run_times": {"this_property": ["Our DFT code, r²SCAN single point (8 atoms, 8×8×8 k-mesh, spin-polarised): 25 s on 4 vCPUs (AMD EPYC).", "Our DFT code, r²SCAN single point, 24 runs (spin-polarised): from 26 s (8 atoms, 8×8×8 k-mesh) to 68 s (16 atoms, 256 k-points) on 16 vCPUs (AMD EPYC), summing to 20 min.", "Our DFT code, PBEsol+U single point, 4 runs (8 atoms, spin-polarised): from 3 s to 5 s (both of those: 3×3×3 k-mesh, light settings) on 4 vCPUs (AMD EPYC), summing to 18 s.", "Our DFT code, PBEsol+U search for the lowest filling of the orbitals, 2 runs (8 atoms, 16 k-points, spin-polarised, light settings): 2 to 9 s each on 4 vCPUs (AMD EPYC).", "Our DFT code, PBEsol+U relaxation, 2 runs (8 atoms, spin-polarised): 8 s (75 k-points, 6 steps) and 10 s (6×6×6 k-mesh, 2 steps) on 4 vCPUs (AMD EPYC).", "Our DFT code, PBEsol+U single point with band energies, 3 runs (8 atoms, 6×6×6 k-mesh, spin-polarised): from 9 s (bands at 29 k-points) to 12 s (bands at 59 k-points) on 4 vCPUs (AMD EPYC), summing to 31 s.", "Our DFT code, PBEsol+U DFPT permittivity and Born charges with their ground state (8 atoms, 5×5×5 k-mesh, further k-points of its own for the field's response, spin-polarised): 14 s on 16 vCPUs (AMD EPYC).", "phonopy, phonon spectrum and thermal properties from given force constants (8 atoms): 3 s on 4 vCPUs (AMD EPYC).", "phonopy, phonon density of states from given force constants (8 atoms): 2 s on 4 vCPUs (AMD EPYC).", "phonopy, phonon dispersion from given force constants (8 atoms): 2 s on 4 vCPUs (AMD EPYC).", "Together these used 5.5 vCPU-hours."]}}